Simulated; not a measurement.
{"formula": "Nd3Si2S8I", "space_group": "C2/c", "property": "elastic stiffness", "method": {"name": "r²SCAN, from the stresses under strains of about 1% with the atoms relaxed, at 0 K", "program": "our DFT code", "known_error": "In our tests of r²SCAN on semiconductors and insulators without moments, the bulk modulus was typically 6% from the measured one (167 crystals), and the shear modulus 4%, mostly too high (57)."}, "notes": ["The constants are the independent ones, in Voigt's notation, with x along a and y in the plane of a and b.", "The first three moduli are a polycrystal's, as Hill's means of Reuss's and Voigt's bounds, and they give the sound speeds and the Debye temperature. The hydrostatic bulk modulus is a single crystal's, in the limit of zero pressure. The minimum conductivity is Cahill's estimate of what vibrations alone would carry in the same solid fully disordered, at high temperature, and isn't the crystal's.", "An elastically stable crystal can still have unstable vibrations.", "With 4f held in the core, any softening from those electrons' order or their response to a strain is left out. In our tests on 19 such crystals of trivalent lanthanides, eight of them elements, the bulk modulus was typically 4% from the measured one.", "The values leave out spin–orbit coupling.", "The remaining notes are on the crystal's structure and ground state.", "Nd is calculated as trivalent, with its 4f electrons held in the core, so their moment and levels are left out. Its PAW file is pslibrary's, regenerated with an added f projector that was set by agreement with VASP.", "The gap in r²SCAN is usually too narrow, but the 4f levels that are left out, above all Pr's and Tb's, can really lie inside a wide gap, and make the real one narrower still.", "The ground state's values with spin–orbit coupling are our DFT code's without it, plus the changes that VASP finds in r²SCAN, since our DFT code can't add it with our PAW files that hold 4f electrons in the core."], "values": {"bulk_modulus_GPa": 53.4, "shear_modulus_GPa": 24.1, "young_modulus_GPa": 62.9, "poisson_ratio": 0.3, "elastically_stable": true, "elastic_constants_GPa": {"C11": 85.3, "C12": 38.1, "C13": 30.9, "C22": 80.4, "C23": 45.6, "C33": 95.8, "C44": 32.2, "C55": 16.8, "C66": 30.3, "C15": 1.2, "C25": -7.7, "C35": -12.1, "C46": -2.2}, "density_g_per_cm3": 4.29, "hydrostatic_bulk_modulus_GPa": 52.2, "bulk_modulus_bounds_GPa": [52.2, 54.5], "shear_modulus_bounds_GPa": [22.6, 25.7], "universal_anisotropy_index": 0.73, "bulk_over_shear_modulus": 2.21, "young_moduli_along_x_y_z_GPa": [63.7, 50.6, 64.2], "linear_compressibilities_along_x_y_z_per_TPa": [6.48, 6.57, 6.1], "longitudinal_sound_speed_km_per_s": 4.46, "transverse_sound_speed_km_per_s": 2.37, "mean_sound_speed_km_per_s": 2.65, "debye_temperature_K": 273, "minimum_lattice_thermal_conductivity_W_per_m_K": 0.61}, "measured": ["Measured: density 4.405 g/cm³ (single crystal, calculated from the X-ray cell)."], "structure": {"cell": {"a": 15.977, "b": 7.849, "c": 10.867, "beta": 97.9}, "sites": [["Nd", "4e", 0, 0.098, 0.25], ["Nd", "8f", 0.1986, 0.6227, 0.1818], ["Si", "8f", 0.1598, 0.0368, 0.0293], ["S", "8f", 0.0685, 0.1542, 0.5432], ["S", "8f", 0.1452, 0.2448, 0.1471], ["S", "8f", 0.1494, 0.099, 0.8387], ["S", "8f", 0.2184, 0.431, 0.4148], ["I", "4e", 0, 0.5134, 0.25]], "relaxed_in": "r²SCAN", "starting_structure": "a measured one from the Crystallography Open Database"}, "ground_state": {"method": "r²SCAN", "program": "our DFT code", "energy_above_hull_meV_per_atom": 0, "magnetic_order_without_4f_moments": "none"}, "run_times": {"this_property": ["Our DFT code, r²SCAN relaxation in a fixed cell for the elastic constants, 9 runs (28 atoms, 30 k-points): from 39 s to 2.2 min (both of those: 5 steps) on 16 vCPUs (Intel Xeon), summing to 10 min."]}}